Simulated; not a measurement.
{"formula": "V3Cr7", "space_group": "C2/m", "property": "magnetic ground state among collinear orders", "method": {"name": "r²SCAN", "program": "dft", "known_error": "On metals of V to Ni other than oxides and halides in our tests, it told rightly whether a magnet has a net moment or is an antiferromagnet in 82 of 96, made strong magnets' net moments 14% too large on average, and gave moments to 13 of 22 that have no magnetic order. Its competing phases and elements may have used any of our builds. Put on one zero, their energies agreed within 0.13 meV per atom in nine of ten, but about one magnetic run in fifty ended in another state."}, "notes": ["The moments are spins alone, and a site's is that within a sphere whose radius is about 0.4 of its atom's shortest bond.", "A label such as V1 counts that element's sites, in the structure's order.", "Moments that are too large can reverse the polarisation's sign, as they do in iron.", "r²SCAN puts the magnetic metals Cr, Fe and Co too low in energy beside many of their compounds, so one that has been made can seem unstable, most of all where that element is among its competing phases.", "In our tests r²SCAN made most magnetic metals' net moments too large, a few by over half. A weak moment can be several times too large, and even a large one may not be real."], "caution": "Some of these results are doubtful; see the notes after them.", "values": {"magnetic_order": "ferrimagnetic", "kind_of_order_is_decided_in_this_method": true, "net_moment_μB_per_formula_unit": 1.84, "magnetisation_T": 0.17, "site_moments_μB": {"V1": -1.3, "V2": -1.24, "Cr1": 2.15, "Cr2": 2.07, "Cr3": -2.31, "Cr4": 2.05}, "spin_polarisation_at_fermi_level_percent": -63, "list_of_orders": [{"order": "the ground state's order (spins opposed in all of the Cr2–V2 pairs at 2.52 Å and all of the Cr1–V1 pairs at 2.55 Å)", "energy_meV_per_magnetic_atom": -147}, {"order": "spins opposed in none of the Cr2–V2 pairs at 2.52 Å and half of the Cr1–V1 pairs at 2.55 Å (0.2 to 1.0 μB on only 2/3 of the V and 0.2 to 1.7 μB on Cr)", "energy_meV_per_magnetic_atom": -24}, {"order": "no moments", "energy_meV_per_magnetic_atom": 0}]}, "structure": {"cell": {"a": 12.507, "b": 4.186, "c": 5.095, "beta": 105.45}, "sites": [["V", "2a", 0, 0, 0], ["V", "4i", 0.199, 0, 0.8066], ["Cr", "2c", 0, 0, 0.5], ["Cr", "4i", 0.1998, 0, 0.3015], ["Cr", "4i", 0.3993, 0, 0.5989], ["Cr", "4i", 0.4006, 0, 0.1009]], "relaxed_in": "r²SCAN", "starting_structure": "a calculated one from the Alexandria database"}, "ground_state": {"method": "r²SCAN", "program": "dft", "energy_above_hull_meV_per_atom": 30}, "notes_on_the_results": {"notes": ["By their coarse meshes of k-points, the list's energies can be several meV off.", "The polarisation is averaged over about 0.1 eV, and is negative since it favours the minority spin.", "Spins are opposed in all of the Cr2–V2 pairs at 2.52 Å and in all of the Cr4–V2 pairs at 2.54 Å.", "This is the lowest state found from 72 collinear starts. The list's distances and energies, per V or Cr atom, are from rougher runs with fewer k-points, on one structure close to the final one. With the two compared states relaxed and with the full k-points, this state lies 80 meV per V or Cr atom below the state without moments."]}}